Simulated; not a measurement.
{"material": "rutile TiO₂ with 2 Dy for Ti and 1 O vacancy in 8 formula units, in the lowest arrangement found, stress-free", "wanted": "its permittivity, soft modes and gap, as a capacitor's dielectric", "series": ["rutile TiO₂ with 2 M for Ti and 1 O vacancy in 8 formula units, in the lowest arrangement found, stress-free: M changes", "rutile TiO₂ with n times 2 Dy for Ti and 1 O vacancy, in the lowest arrangement found, stress-free: the share changes"], "method": "Plane-wave PAW DFT in VASP 6.6.1 (a patched build, r10 and r13), at 0 K and without spin, in a neutral periodic cell, Ti₆Dy₂O₁₅. It has a cutoff of 600 eV, mostly the GW potentials, a correction for Pulay stress, and 16 k-points, moved a quarter of a step off Γ. The 4f shell of Dy is held in the core. The learned potential PET-MAD relaxed all 16 distinct arrangements of the added and missing atoms. It then searched for distortions from 190 shaken starts, and PBEsol relaxed its lowest minimum. The arrangements had two searches, of which the second and longer favoured symmetric ones, and replaced the first only if PBEsol put it 3 meV per formula unit lower. As the cell repeats, its added Dy atoms form endless sheets of sites under 4.7 Å apart. Each functional relaxed the atoms and the lattice itself, and went on downhill wherever a vibration at Γ was unstable, alone or with a strain, whose stiffness was taken from the learned potential. So only distortions with this cell's period were tried. Force constants are by central differences: along all 66 directions in PBEsol, and along the soft and polar ones (12 in r²SCAN+rVV10 and 13 in the LDA) in the others, with PBEsol's between the rest. Optical permittivities and Born charges are by perturbation theory, which VASP doesn't have for meta-GGAs. So each permittivity that is labelled r²SCAN+rVV10 has that functional's structure and forces, but PBEsol's optical part and Born charges on that structure. For fields of 1 MV/cm, the atoms are relaxed at fixed strain under the field's forces on their zero-field Born charges, with the symmetry that the field leaves. Gaps are on a finer mesh through Γ. A hybrid's is for the r²SCAN+rVV10 structure, as PBEsol's gap there plus the hybrid's change from it on a coarse mesh. The dielectric-dependent hybrid is PBE0 with its share of exact exchange set to 1 over PBEsol's mean optical permittivity there.", "definitions": "Permittivities are relative and at fixed strain, for one domain with classical ions at 0 K, and have no part from moving walls, hopping defects or carriers. a, b and c are the conventional axes of the ideal rutile structure, as this cell deforms them. Where it shears them, values along a, b and c are along the three perpendicular directions that lie nearest to them. A mean is a third of the trace. A numerical range is for every force constant being 0.1 eV/Å² stiffer or softer, and a permittivity is given as over a value where a direction that carries a dipole is too flat to resolve. The permittivity between two fields is the change in electric displacement over the change in field, each applied to the relaxed cell. An axis's soft mode is the lowest transverse vibration that gives at least a tenth of the ions' permittivity along it, or else the one that gives most. Where several give about a tenth, a slight change in the forces can change which that is. A negative frequency is an imaginary one. A polar distortion is one that allows a polarisation which the ions on their ideal sites wouldn't, and may be only a dopant's off-centring. Shifts are from the nearest ideal sites, less the anions' mean shift. Their polarisation has no part from the electrons, and includes that of the atoms that move around a dopant or vacancy, which isn't ferroelectricity. Space groups hold within 0.012 Å, and coordinations are Hoppe's effective ones. A cell's framework is the bonds of the cations on Ti's sites, up to 1.3 times each one's mean length. The cell counts as its phase while it keeps most of the ideal framework's bonds, gains few others, and keeps roughly its shape, so it may be tilted, distorted, or rebuilt around a dopant.", "known_errors": ["Against measurements, where the first method is judged by marks that were set beforehand. In these checks alone, a cell with any polar distortion counts as having a 1/ε of 0, since none of the measured crystals is ferroelectric.", "1/ε of rutile, anatase, SnO₂ and GeO₂ at room temperature, in r²SCAN+rVV10, PBEsol and the LDA: 7 values are off by a mean 27%, 31% and 21%, or with signs −23%, −31% and −19% (mark 20%). That misses.", "1/ε of rutile, titanates and BaZrO₃ under 50 K, in r²SCAN+rVV10, PBEsol and the LDA: 6 values are off by a mean 32%, 49% and 31%, or with signs −27%, −49% and −2.7% (mark 20%). That misses.", "1/ε between undoped oxides or their axes, in r²SCAN+rVV10, PBEsol and the LDA: 20 changes are off by 23%, 24% and 26% of their mean size (mark 50%); the sign is right in 20, 20 and 20 of 20 (mark 80%). That passes. Scored again afterwards, with each polar cell's own permittivity: 20 changes are off by 24%, 26% and 26% of their mean size; the sign is right in 20, 19 and 20 of 20.", "1/ε with doping or alloying, in rutile, perovskites and MgO, where Al in rutile has only a sign, in r²SCAN+rVV10, PBEsol and the LDA: 7 changes are off by 132%, 122% and 136% of their mean size (mark 50%); the sign is right in 8, 5 and 7 of 10 (mark 80%). That misses. Scored again afterwards, with each polar cell's own permittivity: 7 changes are off by 62%, 72% and 63% of their mean size; the sign is right in 8, 6 and 7 of 10.", "SrTiO₃'s permittivity between ±1 MV/cm at room temperature, from a fit that is probably extrapolated, and which of two directions in rutile a field lowers more, in r²SCAN+rVV10, PBEsol and the LDA: 1 value is off by 39%, 54% and 17%, or with signs 39%, 54% and 17% (mark 30%); the sign is right in 1, 1 and 1 of 1 (mark 100%). That misses.", "Undoped oxides' soft modes at room temperature, in r²SCAN+rVV10, PBEsol and the LDA: 11 values are off by a mean 17%, 27% and 15%, or with signs −14%, −27% and −9% (mark 15%). That misses.", "Undoped oxides' lattice constants at room temperature, in r²SCAN+rVV10, PBEsol and the LDA: 12 values are off by a mean 0.2%, 0.3% and 1.2%, or with signs −0.2%, −0.3% and −1.2% (mark 0.5%). That passes.", "Undoped oxides' optical permittivity, which for the first method is PBEsol's on its structure, in r²SCAN+rVV10, PBEsol and the LDA: 7 values are off by a mean 15%, 16% and 15%, or with signs 15%, 16% and 15% (mark 10%). That misses.", "Undoped oxides' gaps, mostly optical ones, in HSE06, the dielectric-dependent hybrid, r²SCAN+rVV10, PBEsol and the LDA: 18 values are off by a mean 8%, 6%, 29%, 42% and 40%, or with signs −2.6%, 3.0%, −29%, −42% and −40% (mark 10%); 11 changes are off by 38%, 20%, 38%, 48% and 43% of their mean size (mark 50%); the sign is right in 10, 11, 10, 9 and 10 of 11 (mark 80%). That passes.", "Undoped rutile TiO₂ is much too soft here. Its permittivity in r²SCAN+rVV10 is about 270 along a and 440 along c, against a measured 90 and 167 at room temperature, and 115 and 251 at 4 K (Samara and Peercy). So it probably turns polar too readily with strain or dopants. In PBEsol even the stress-free crystal distorts, by its vibration at (½, ½, ¼), which the real one doesn't.", "A ferroelectric cell's permittivity is that of one frozen domain. So a dopant or strain that makes it more polar can lower it here, and yet raise it at room temperature, by bringing the Curie point nearer. No such permittivity has a check against measurements.", "A finer k-mesh moved a soft mode's force constant by up to 0.1 eV/Å² in rutile, anatase and SrTiO₃, which is about 3% of a permittivity of 100, and 30% of one of 1,000. Equivalent axes can differ by as much. Four cases were repeated whole on finer meshes, which moved their gaps by under 1%.", "In the first 63 repeats in Quantum ESPRESSO, with other potentials, PBEsol's 1/ε differed by a median 3%. Soft crystals differed more: KTaO₃'s permittivity was about 330 here and 2,500 there, and BaO's 109 and 75.", "A doped cell is one arrangement, and not an average over them. So the arrangement, and the cell's shape, can decide the sign of a change, and of a trend with the share.", "The learned potential slightly favours polar forms. Of the first 135 cells that were searched again from another seed, two ended lower, by 1 and 4 meV per formula unit. "], "doubts": ["Some of these results are doubtful; see the notes after them."], "static_permittivity_along_a_b_c": {"r²SCAN+rVV10": [30.3, 30.3, 45.2], "PBEsol": [30.9, 30.9, 46.6], "LDA": [30.0, 30.0, 40.5]}, "mean_static_permittivity": {"r²SCAN+rVV10": 35.2, "PBEsol": 36.1, "LDA": 33.5}, "principal_static_permittivities": {"r²SCAN+rVV10": [13.9, 45.2, 46.6], "PBEsol": [14.3, 46.6, 47.5], "LDA": [14.1, 40.5, 46.0]}, "optical_permittivity_along_a_b_c": {"PBEsol on the r²SCAN+rVV10 structure": [5.36, 5.36, 5.93], "PBEsol": [5.34, 5.34, 5.93], "LDA": [5.44, 5.44, 6.03]}, "along c (the most polarisable axis in PBEsol)": {"static_permittivity's_numerical_range": {"r²SCAN+rVV10": [43.9, 46.6], "PBEsol": [45.2, 48.1], "LDA": [39.6, 41.6]}, "permittivity_between_fields_of_±1_MV_per_cm": {"r²SCAN+rVV10": 45.2, "PBEsol": 46.5, "LDA": 40.3}, "polarisation_gained_in_each_field_uC_per_cm2": {"r²SCAN+rVV10": [3.91, 3.91], "PBEsol": [4.03, 4.03], "LDA": [3.48, 3.48]}, "energy_stored_in_each_field_J_per_cm3": {"r²SCAN+rVV10": [1.95, 1.95], "PBEsol": [2.01, 2.01], "LDA": [1.72, 1.72]}}, "soft_mode_along_a_b_c_per_cm": {"r²SCAN+rVV10": [70, 70, 113], "PBEsol": [242, 242, 109], "LDA": [60, 60, 119]}, "its_share_of_the_ions'_permittivity": {"r²SCAN+rVV10": [0.12, 0.12, 0.28], "PBEsol": [0.31, 0.31, 0.29], "LDA": [0.14, 0.14, 0.21]}, "the_cell's_lowest_and_highest_optical_vibration_per_cm": {"PBEsol": [31, 810]}, "gap_eV": {"r²SCAN+rVV10": 2.97, "PBEsol": 2.58, "LDA": 2.55, "HSE06": 4.18, "dielectric-dependent hybrid": 4.26}, "dielectric-dependent_hybrid's_share_of_exact_exchange": 0.18, "space_group": {"r²SCAN+rVV10": "Imm2, whose arrangement is itself polar", "PBEsol": "Imm2, whose arrangement is itself polar", "LDA": "Imm2, whose arrangement is itself polar"}, "a_b_c_A": {"r²SCAN+rVV10": [4.746, 4.746, 3.142], "PBEsol": [4.756, 4.756, 3.128], "LDA": [4.703, 4.703, 3.107]}, "angles_deg": {"r²SCAN+rVV10": [90.0, 90.0, 83.9], "PBEsol": [90.0, 90.0, 83.7], "LDA": [90.0, 90.0, 84.1]}, "volume_per_formula_unit_A3": {"r²SCAN+rVV10": 35.18, "PBEsol": 35.17, "LDA": 34.18}, "mean_polar_shift_of_Ti_along_a_b_c_A": {"r²SCAN+rVV10": [0.081, 0.081, 0.0], "PBEsol": [0.082, 0.082, 0.0], "LDA": [0.076, 0.076, 0.0]}, "polarisation_of_the_ions'_shifts_by_formal_charges_uC_per_cm2": {"r²SCAN+rVV10": 10.0, "PBEsol": 10.0, "LDA": 9.4}, "what_explains_them_in_r²SCAN+rVV10": {"by_element": {"Ti": {"mean_bond_A": 1.904, "shortest_bond_A": 1.763, "coordination": 4.9, "largest_shift_A": 0.45, "mean_PBEsol_born_charge_along_a_b_c_e": [5.17, 5.17, 5.91]}, "Dy": {"mean_bond_A": 2.238, "shortest_bond_A": 2.2, "coordination": 5.9, "largest_shift_A": 0.16, "mean_PBEsol_born_charge_along_a_b_c_e": [4.1, 4.1, 4.83]}, "O": {"largest_shift_A": 0.26, "mean_PBEsol_born_charge_along_a_b_c_e": [-2.61, -2.61, -3.01]}}, "framework's_bonds": {"ideal": 45, "lost": 1, "new": 0}, "cations_on_the_sites_beside_each_anion_vacancy": ["Ti Ti Ti"], "valence_edge": {"over_the_mean_potential_at_the_oxygen_cores_eV": 122.43, "elements'_shares": {"O": 0.99}}, "conduction_edge": {"over_the_mean_potential_at_the_oxygen_cores_eV": 125.4, "elements'_shares": {"Ti": 0.93, "O": 0.06}}}, "changes": {"from": "rutile TiO₂, stress-free", "1000 over the mean static permittivity": {"r²SCAN+rVV10": 25.3, "PBEsol": 25.6, "LDA": 25.7, "methods_agree_on_the_sign": "yes"}, "the permittivity between fields of ±1 MV/cm along the most polarisable axis": {"r²SCAN+rVV10": -258.8, "PBEsol": -368.5, "LDA": -231.7, "methods_agree_on_the_sign": "yes"}, "the gap, in eV": {"r²SCAN+rVV10": 0.76, "PBEsol": 0.71, "LDA": 0.71, "HSE06": 0.78, "dielectric-dependent hybrid": 1.26, "methods_agree_on_the_sign": "yes"}}, "r²SCAN+rVV10_structure": {"cell_A": [[4.992, 4.992, 0.0], [4.486, -4.485, 0.0], [-4.739, -0.254, -6.283]], "fractional_positions": {"Ti": "0.3595 0.8927 0.7854; 0.0741 0.6073 0.2146; 0.8815 0.3657 0.7315; 0.3066 0.2500 0.5000; 0.6500 0.1343 0.2685; 0.8121 0.7500 0.5000", "Dy": "0.9747 0.0001 0.0003; 0.4744 0.4999 0.9997", "O": "0.3738 0.1452 0.7177; 0.3738 0.5726 0.7177; 0.0692 0.7500 0.5000; 0.1560 0.3548 0.2823; 0.1560 0.9274 0.2823; 0.1530 0.4936 0.9873; 0.8508 0.0574 0.7149; 0.8508 0.6575 0.7149; 0.5602 0.2500 0.5000; 0.9312 0.2500 0.5000; 0.6358 0.4426 0.2851; 0.3047 0.9996 0.9993; 0.6657 0.0064 0.0127; 0.6358 0.8425 0.2851; 0.8054 0.5004 0.0007"}}, "notes_on_the_results": {"doubts": ["From some starts the learned potential relaxed the rutile cell into another structure, which it put about 96 meV per formula unit lower, so that cell is probably only metastable."]}, "run_times": ["a search with the learned potential PET-MAD, 4 runs (23 atoms): 103 to 269 s each on 16 vCPUs (AMD EPYC, Intel Xeon).", "a search with the learned potential PET-MAD, 4 runs (23 atoms): 149 to 325 s each on 32 vCPUs (AMD EPYC, Intel Xeon).", "PBEsol relaxation in VASP, 20 runs (23 atoms): 76 to 778 s each on 16 vCPUs (AMD EPYC, Intel Xeon).", "PBEsol forces on displaced atoms in VASP, 19 runs (23 atoms): 838 to 1,772 s each on 16 vCPUs (AMD EPYC, Intel Xeon).", "r²SCAN+rVV10 relaxation in VASP, 13 runs (23 atoms): 286 to 1,204 s each on 16 vCPUs (AMD EPYC, Intel Xeon).", "PBEsol permittivity and Born charges by perturbation theory in VASP, 5 runs (23 atoms): 444 to 1,445 s each on 16 vCPUs (AMD EPYC, Intel Xeon).", "r²SCAN+rVV10 forces on displaced atoms in VASP, 16 runs (23 atoms): 422 to 1,172 s each on 16 vCPUs (AMD EPYC, Intel Xeon).", "LDA relaxation in VASP, 14 runs (23 atoms): 93 to 1,222 s each on 16 vCPUs (AMD EPYC, Intel Xeon).", "LDA forces on displaced atoms in VASP, 14 runs (23 atoms): 69 to 1,139 s each on 16 vCPUs (AMD EPYC, Intel Xeon).", "r²SCAN+rVV10 relaxation under constant forces in VASP (23 atoms): 1,225 s on 16 vCPUs (Intel Xeon).", "r²SCAN+rVV10 levels on a fine mesh in VASP (23 atoms): 662 s on 16 vCPUs (AMD EPYC).", "PBEsol relaxation under constant forces in VASP (23 atoms): 270 s on 16 vCPUs (AMD EPYC).", "PBEsol levels on a fine mesh in VASP, 7 runs (23 atoms): 211 to 382 s each on 16 vCPUs (AMD EPYC, Intel Xeon).", "LDA permittivity and Born charges by perturbation theory in VASP (23 atoms): 995 s on 16 vCPUs (AMD EPYC).", "LDA relaxation under constant forces in VASP (23 atoms): 289 s on 16 vCPUs (AMD EPYC).", "LDA levels on a fine mesh in VASP (23 atoms): 204 s on 16 vCPUs (Intel Xeon).", "HSE06 single point in VASP, 6 runs (23 atoms): 588 to 784 s each on 32 vCPUs (AMD EPYC).", "dielectric-dependent hybrid single point in VASP (23 atoms): 510 s on 32 vCPUs (AMD EPYC).", "a relaxation with the learned potential PET-MAD, 4 runs (23 atoms): 36 to 77 s each on 8 vCPUs (AMD EPYC)."]}